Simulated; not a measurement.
{"formula": "La2Ni3PtSi4", "space_group": "P-4m2", "property": "plasma frequency and Fermi velocity", "method": {"name": "r²SCAN", "program": "The DFT code and BoltzTraP2 26.3.1", "known_error": "In our tests on 28 metals, its plasma frequencies missed the measured ones by 13% in the median and were mostly too high, most of all in the magnets Fe and FeSn, at 1.7 and 2.6 times the measured."}, "notes": ["BoltzTraP2 interpolated the bands from 765 irreducible k-points. The sums over the Fermi surface are at 300 K, without spin–orbit coupling. The plasma frequency is Drude's, unscreened. All electrons are taken to have one mean free path λ, which isn't calculated. Correlations that make electrons heavier are left out."], "values": {"plasma_frequency_eV": 4.26, "rms_fermi_velocity_1e5_m_per_s": 4.42, "resistivity_times_mean_free_path_1e-16_ohm_m2": 12.7, "lowest_plasma_frequency_eV": 3.08, "highest_plasma_frequency_eV": 4.75, "resistivity_times_mean_free_path_along_best_axis_1e-16_ohm_m2": 10.3, "resistivity_times_mean_free_path_along_worst_axis_1e-16_ohm_m2": 23.6}, "structure": {"cell": {"a": 4.097, "c": 9.858}, "sites": [["La", "2g", 0, 0.5, 0.2589], ["Ni", "1a", 0, 0, 0], ["Ni", "2g", 0, 0.5, 0.6183], ["Pt", "1b", 0.5, 0.5, 0], ["Si", "1c", 0.5, 0.5, 0.5], ["Si", "1d", 0, 0, 0.5], ["Si", "2g", 0, 0.5, 0.8666]], "relaxed_in": "r²SCAN", "starting_structure": "a calculated one from the Alexandria database"}, "ground_state": {"method": "r²SCAN", "program": "dft", "energy_above_hull_meV_per_atom": 14, "magnetic_order": "none"}, "notes_on_the_results": {"notes": ["The plasma frequency is 4.75 eV in the ab plane and 3.08 along c, with a root mean square of 4.26. On their own k-mesh, these sums have 0.59 states per eV and atom at the Fermi level.", "The resistivity times λ is 10.3 × 10⁻¹⁶ Ω m² in the ab plane and 23.6 along c, with a harmonic mean of 12.7."]}, "run_times": {"this_property": ["r²SCAN single point with band energies (10 atoms, 256 k-points, bands at 56 k-points): 22 s on 4 vCPUs (AMD EPYC).", "r²SCAN single point with band energies, 6 runs (10 atoms, 256 k-points): from 12 s (bands at 135 k-points) to 29 s (bands at 765 k-points) on 16 vCPUs (AMD EPYC), summing to 2.1 min.", "BoltzTraP2, band interpolation and Boltzmann transport, 4 runs (10 atoms, 7 bands): from 4 s (56 irreducible k-points) to 8 s (765 irreducible k-points) on 4 vCPUs (Intel Xeon), summing to 22 s.", "Together these used 36 vCPU-minutes."]}}